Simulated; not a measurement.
{"formula": "Sc5Si2Se2", "space_group": "Cmce", "property": "magnetic moments under pressure", "method": {"name": "r²SCAN, from cells of slightly less and more volume with the shape and atoms relaxed, at 0 K", "program": "dft", "known_error": "In our tests of r²SCAN on three strongly magnetic metals, the net moment's fall with pressure was within 12% of the measured one in two of them, but three times too small in YFe₂, and in 29 crystals whose d ln m/d ln V was 1 or more, another meta-GGA found no magnetic order in half, and typically differed by a factor of two in the rest."}, "caution": "The crystal's structure or ground state is in some doubt; see the notes after the results.", "structure": {"cell": {"a": 13.69, "b": 7.127, "c": 7.119}, "sites": [["Sc", "4a", 0, 0, 0], ["Sc", "16g", 0.1313, 0.1669, 0.3329], ["Si", "8f", 0, 0.127, 0.6258], ["Se", "8d", 0.2037, 0, 0]], "relaxed_in": "r²SCAN", "starting_structure": "a calculated one from the Alexandria database"}, "values": {"log_moment_slope_with_log_volume": 1.93, "hydrostatic_bulk_modulus_GPa": 87.2}, "ground_state": {"method": "r²SCAN", "program": "dft", "energy_above_hull_meV_per_atom": 34, "magnetic_order": "ferromagnetic"}, "notes_on_the_results": {"notes": ["With 2% less and more volume (steps of 0.02 in ln V), and the shape and atoms relaxed, in the same magnetic order, the pressure changes by +1.82 and −1.67 GPa, which is a bulk modulus of 87.2 GPa. Each 1% of volume changes a by 0.31%, b by 0.35% and c by 0.34%.", "The integral of the spin density's size, which is 0.27 μB per atom, changes by −4.50% when squeezed and by +3.21% when stretched, so d ln m/d ln V is 1.93. The net moment changes by −0.094 and +0.063 μB per formula unit.", "The remaining notes are on the crystal's structure and ground state.", "DFT often gives a metal weak moments that the real one lacks, so this one's may not be real."]}, "run_times": {"this_property": ["r²SCAN relaxation in a fixed cell, 6 runs (18 atoms, 256 k-points, spin-polarised): from 37 s (1 step) to 4.5 min (3 steps) on 16 vCPUs (AMD EPYC), summing to 9.3 min."]}}